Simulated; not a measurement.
{"formula": "SrLaZnRuO6", "space_group": "Pc", "property": "Bader charges", "method": {"name": "r²SCAN, with Bader's analysis of the density", "program": "our DFT code", "known_error": "In our tests on over 100 crystals, our DFT code's and VASP's mean charges of an element differed by 0.01 e in the median, and by about 0.3 e at most, in perchlorates, where our DFT code's match a calculation with all the electrons."}, "notes": ["A Bader charge is not an oxidation state: in a salt it's usually smaller, and in an alloy it also counts how the atoms share the space.", "Our own script averages the atoms' charges, and gives any maximum of the density on a bond between two like atoms of a non-metal or metalloid to those atoms.", "The remaining notes are on the crystal's structure and ground state.", "r²SCAN can choose the wrong magnetic order, or give one to a crystal that really has none."], "caution": "The crystal's structure or ground state is in some doubt; see the notes after the results.", "structure": {"cell": {"a": 5.588, "b": 5.617, "c": 9.661, "beta": 125.26}, "sites": [["Sr", "2a", 0, 0.2193, 0], ["La", "2a", 0.4882, 0.2883, 0.5012], ["Zn", "2a", 0.7449, 0.2446, 0.2506], ["Ru", "2a", 0.2448, 0.2488, 0.75], ["O", "2a", 0.0073, 0.4623, 0.7838], ["O", "2a", 0.0833, 0.0323, 0.2892], ["O", "2a", 0.42, 0.4791, 0.2128], ["O", "2a", 0.4849, 0.0457, 0.7101], ["O", "2a", 0.5497, 0.2673, 0.9919], ["O", "2a", 0.9237, 0.2389, 0.5072]], "relaxed_in": "r²SCAN", "starting_structure": "a calculated one from the Materials Project"}, "values": {"mean_charges_e": {"Sr": 1.63, "La": 2.17, "Zn": 1.4, "Ru": 2.08, "O": -1.21}, "mean_basin_volumes_Å3": {"Sr": 15.4, "La": 17.7, "Zn": 8.3, "Ru": 9.6, "O": 12.1}}, "ground_state": {"method": "r²SCAN", "program": "our DFT code", "energy_above_hull_meV_per_atom": 0, "magnetic_order": "antiferromagnetic"}, "notes_on_the_results": {"notes": ["The remaining notes are on the crystal's structure and ground state.", "Without a U, the gap in r²SCAN of a compound with moments on an open d shell can be several times too narrow.", "The ground state leaves out spin–orbit coupling, which is strong on Ru, and can change or remove the moments, and with them the order and any gap."]}, "run_times": {"this_property": ["Our DFT code, r²SCAN single point with Bader charges (40 atoms, 96 k-points, spin-polarised): 2.3 min on 16 vCPUs (AMD EPYC)."]}}